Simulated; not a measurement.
{"formula": "Li2SO4·H2O", "space_group": "P2_1", "property": "relaxed structure and ground state", "method": {"name": "revPBE", "program": "dft", "in_general": "The crystal is relaxed with density functional theory in a plane-wave PAW code, using revPBE, a GGA functional, with spin. DFT starts from a learned potential's guess (PET-MAD or PET-OMat) where that lies near the starting structure, and from the starting structure too where the guess goes far. A few collinear magnetic orders are tried wherever a moment survives, and the relaxation keeps the starting symmetry unless such an order lowers it. All this is at 0 K, for perfectly ordered crystals, without zero-point energy, spin–orbit coupling, a Hubbard U or long-range dispersion forces."}, "values": {"volume_Å3_per_atom": 11.46, "density_g_per_cm3": 1.85, "formation_energy_eV_per_atom": -1.517, "band_gap_eV": 5.6, "least_direct_gap_eV": 5.6, "magnetic_order": "none"}, "structure": {"cell": {"a": 5.67, "b": 5.022, "c": 8.432, "beta": 107.35}, "sites": [["Li", "2a", 0.0592, 0, 0.3954], ["Li", "2a", 0.1982, 0.5163, 0.0048], ["H", "2a", 0.4623, 0.863, 0.3169], ["H", "2a", 0.4923, 0.6002, 0.5545], ["S", "2a", 0.2019, 0.0206, 0.7912], ["O", "2a", 0.0726, 0.131, 0.6214], ["O", "2a", 0.0939, 0.1476, 0.9157], ["O", "2a", 0.159, 0.7251, 0.7896], ["O", "2a", 0.4076, 0.9414, 0.4064], ["O", "2a", 0.471, 0.0825, 0.8337]], "relaxed_in": "revPBE", "starting_structure": "a measured one from the Crystallography Open Database", "before_relaxation": {"space_group": "P2_1", "cell": {"a": 5.454, "b": 4.857, "c": 8.173, "beta": 107.37}, "sites": [["Li", "2a", 0.0609, 0, 0.3943], ["Li", "2a", 0.1967, 0.5103, 0.0062], ["H", "2a", 0.4673, 0.9042, 0.3082], ["H", "2a", 0.4955, 0.643, 0.5634], ["S", "2a", 0.2076, 0.0134, 0.7922], ["O", "2a", 0.0662, 0.1273, 0.6217], ["O", "2a", 0.1003, 0.1364, 0.9217], ["O", "2a", 0.169, 0.7148, 0.7896], ["O", "2a", 0.4127, 0.9854, 0.397], ["O", "2a", 0.478, 0.0844, 0.8297]]}}, "measured": ["Measured at an unlisted temperature: a = 5.454 Å, b = 4.857 Å, c = 8.173 Å and β = 107.37° (Smith et al., The Journal of Chemical Physics, 1968; COD 1008190). The relaxed volume is 10.9% larger. In the measured cell, the relaxed fractional coordinates put every atom within 0.20 Å of its measured place."], "notes_on_the_results": {"notes": ["Relaxed Li₂SO₄·H₂O: space group P2_1, 20 atoms in the primitive cell, 11.46 Å³ per atom, 1.85 g/cm³", "Neighbours: Li1 has 4 O at 1.97 to 2.02 Å [LiO₄ tetrahedron, angles 102 to 120°]. Li2 has 4 O at 1.99 to 2.07 Å [LiO₄ tetrahedron, angles 101 to 121°]. H1 and H2 have 1 O at 0.98 Å, and face 1 O at 2.01 to 2.09 Å (O–H···O 151 to 159°). S has 4 O (1 at 1.49, 1 at 1.50 and 2 at 1.51 Å). O1, O2 and O3 have 1 S at 1.50 to 1.51 Å and 2 Li at 1.99 to 2.07 Å. O4 has 2 H at 0.98 Å (108° apart) and 1 Li at 1.97 Å. O5 has 1 S at 1.49 Å and 1 Li at 1.99 Å. The shortest Li–Li distance is 3.25 Å.", "Formation energy: −1.517 eV per atom, from bcc Li (space group Im-3m), H₂ molecules, orthorhombic S₈ (space group Fddd) and O₂ molecules.", "Magnetism: no moments survive from a start with parallel spins.", "Band gap (revPBE): 5.60 eV, direct, at Γ."]}, "run_times": {"this_calculation": ["revPBE single point, 2 runs (20 atoms): 10 s (180 k-points) and 11 s (48 k-points, spin-polarised) on 4 vCPUs (AMD EPYC).", "revPBE relaxation (20 atoms, 48 k-points, 12 steps): 47 s on 4 vCPUs (AMD EPYC).", "revPBE single point with band energies (20 atoms, 36 k-points, bands at 98 k-points): 5 s on 16 vCPUs (AMD EPYC).", "revPBE single point with band energies (20 atoms, 36 k-points, bands at 5 k-points): 11 s on 4 vCPUs (AMD EPYC).", "Together these used 6.6 vCPU-minutes."]}}